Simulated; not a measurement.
{"defect": "interstitial O", "place": "8.2 Å into the Si from interface 1, Si(001) under Si₂N₂O", "stack": "Si₂N₂O on Si(001)", "series": ["interstitial O in a stack of Si₂N₂O on Si(001), by its depth at interface 2, Si(001) under Si₂N₂O"], "model": "The clean cell has 244 atoms and is 11.5 × 11.5 Å in the plane. It repeats 18 Å of Si and 10 Å of amorphous Si₂N₂O, with no vacuum. In the plane the Si has r²SCAN's lattice constant (a = 5.444 Å). The film is one small, fully bonded network of about 2.9 g/cm³, which stands in for the glass. The channel's atoms with one, two and three bonds to O or N number 2, 6 and 1 at interface 1, and 2, 6 and 1 at interface 2. The cell is one of 48 networks that were annealed by switching bonds under a model of springs, with eight H atoms on chosen sorts of site. The learned potential PET-MAD relaxed the lowest, and r²SCAN chose among eight for a low energy, a clean gap, a small field in the channel and a usual density. The first choice broke bonds as it aged, and this is a later one. The cell was aged until 47 anneals and pushes with PET-MAD proposed nothing that r²SCAN put 0.01 eV lower. r²SCAN then relaxed its atoms and its period. A real interface has many local structures, and this is only one.", "method": "Plane-wave PAW DFT in our DFT code, with waves that fade out about a cutoff of 510 eV and end at 561, the one k-point (¼, ¼, ¼) and 0.01 eV of Gaussian smearing. The meta-GGA r²SCAN and the screened hybrid HSE06 each relaxed all the atoms, at a fixed lattice. The learned potential PET-MAD, which knows no charge, relaxed 68 starts near this site and proposed 26 forms. Rough neutral single points, and then the relaxed states' orbitals, suggested which charges could be stable with the Fermi level between about -0.3 and 1.4 eV on HSE06's scale below. No charge past ±4 was tried, nor past ±2 in a cell that differs from the clean one only by an O atom or an added H. r²SCAN relaxed the likeliest forms, and some that were built by rule, with the charge +1, 0 or −2. In each charge that it held, it also relaxed any new form among the lowest two that another learned potential found from those forms and 32 or more distortions. That search had two rounds, whose starts and forms are counted together, repeats included. The second had more and other distortions, and handed up to twice as many forms to r²SCAN. HSE06 relaxed the lowest of them and further starts, with the charge +1 or 0. Each charge's lowest state was then solved again, in every functional, with a free spin and a search for lower electronic states. A charge counts only if it stays at the defect. Its periodic images are removed by this study's own solution of Komsa and Pasquarello's model, with a Gaussian charge and a fitted dipole between layers of calculated permittivity, lined up at the far atoms. As a check, HSE06 relaxed each state again in a cell of twice the area, without that search. A layer's band edges are calculated apart, in the same functional on a k-mesh, and lined up by the potential at its inner atoms. They are the bulk material's, and lack a thin layer's confinement, though a monolayer's are those of the lone sheet. A crystal's have r²SCAN's shift from spin–orbit coupling, which nothing else has, and a glass's lie in the tails of its bands. No energy has vibrations or temperature.", "known_errors": "Against 10 measured levels of dangling bonds at Si and SiC under SiO₂, HSE06 was 0.58 eV off on average (28% of the gap). That failed our check, as it did no better between like cases than predicting no change. On Si its +1/0 levels were on average 0.31 eV too low (28%), and its 0/−1 levels 0.13 eV too high (12%). On SiC those of a C adatom over a second-layer C, which may not be the measured centre, were 2.01 eV too high (62%). Against 46 measured levels of main-group defects in bulk crystals, placed in the middle of such stacks' channels, HSE06 gave a value for 43, and was 0.13 eV off on average (7% of the gap). That missed our marks, but beat predicting no change between like cases. Against 24 measured levels of transition metals placed likewise, HSE06 was 0.18 eV off on average (13% of the gap). That passed our check. Against 9 measured levels in insulators, which are less surely assigned, HSE06 gave a value for 7, and was 0.54 eV off on average (8% of the insulator's calculated gap), mostly too low. That missed our marks, but beat predicting no change between like cases. Against 36 measured valence offsets at insulators, HSE06 was 0.73 eV off on average (36% of their size), mostly too low. That missed our marks, but beat predicting no change between like cases. HSE06's isotropic hyperfine couplings were a median of 22% from 9 measured ones. That missed our marks, but beat predicting no change between like cases. A 4×4 k-mesh moved r²SCAN's formation energies of seven defects by up to 0.03 eV (about 1%) in a stack on Si that is 12 Å wide, and a Si vacancy's by 0.18 eV (about 5%) in one of 11 Å. The search for forms had one round unless the method says two, and it can miss a lower one, above all in a glass. After one round, a harder search put some charge over 0.1 eV lower in r²SCAN in 18 of 70 random defects, by 0.55 eV on average (19% of those formation energies) and up to 1.3. After two, a third round did so in 8 of 50 others, by 0.47 eV on average (23% of those formation energies) and up to 1.0. A state with fewer than two unpaired electrons had our DFT code's light search for lower electronic states, and its standard one lowered none of 180 such states. In 139 defects, VASP's r²SCAN levels on the same structures differed by 0.02 eV on average (0.8% of the first layer's HSE06 gap).", "notes": ["None of the other charges that were tried gave HSE06 a deep level in that range. This cell can't show a shallow level."], "conventions": "Edges, levels and orbitals count from each functional's own valence edge of Si, where that layer comes nearest to the defect. A formation energy has the Fermi level there, and exchanges atoms with O₂ molecules. Atoms keep their numbers in the clean stack. The near atoms' places count from the defect's centre, with z across the layers. Each is at its periodic image nearest that, so a bond may cross the cell's edge. An IAO charge is an atom's charge in our DFT code's intrinsic atomic orbitals.", "band_edges_eV": {"HSE06": {"Si": {"valence": 0.0, "conduction": 1.13}, "amorphous Si₂N₂O": {"valence": -1.47, "conduction": 3.53}}, "HISS": {"Si": {"valence": 0.0, "conduction": 1.41}, "amorphous Si₂N₂O": {"valence": -1.77, "conduction": 4.12}}, "TASK": {"Si": {"valence": 0.0, "conduction": 1.0}, "amorphous Si₂N₂O": {"valence": -1.37, "conduction": 3.93}}, "r²SCAN": {"Si": {"valence": 0.0, "conduction": 0.76}, "amorphous Si₂N₂O": {"valence": -1.11, "conduction": 2.96}}, "G₀W₀ from HSE06, in the bulk crystal, on HSE06's scale, with no like correction to the defect's levels": {"known_error": "G₀W₀'s edges aren't shown to be better than the hybrids'. It has no vertex terms or vibrations, its gap of Si is 1.41 eV, or 26% over the 1.12 measured at room temperature, and a start from r²SCAN made seven crystals' gaps 6 to 15% narrower.", "Si": {"valence": -0.55, "conduction": 0.86}}}, "lowest held charges as the Fermi level rises through the gap of Si": {"HSE06": ["0"], "HISS": ["0"], "TASK": ["0"], "r²SCAN": ["0"]}, "charge_states": [{"charge": "0", "formation_energy_eV": {"HSE06": -2.68, "HISS": -2.96, "r²SCAN": -2.84}, "in_HSE06": {"net_spin_moment_mu_B": 0, "atoms": [{"atom": "O245", "bonds_angstrom": {"Si69": 1.618, "Si59": 1.62}, "bond_angles_degrees": [155.5], "iao_charge": -0.92}, {"atom": "Si59", "bonds_angstrom": {"O245": 1.62, "Si66": 2.305, "Si47": 2.324, "Si50": 2.334}, "bond_angles_degrees": [91.7, 107.9, 110.6, 112.8, 115.1, 116.4], "iao_charge": 0.56, "iao_charge_in_the_clean_stack": 0.0}, {"atom": "Si69", "bonds_angstrom": {"O245": 1.618, "Si61": 2.325, "Si78": 2.332, "Si73": 2.349}, "bond_angles_degrees": [97.9, 100.7, 109.9, 114.0, 115.2, 116.3], "iao_charge": 0.56, "iao_charge_in_the_clean_stack": 0.0}], "new_bonds_angstrom": {"Si59–O245": 1.62, "Si69–O245": 1.62}, "broken_bonds_angstrom": {"Si59–Si69": 3.16}, "largest_move_of_a_host_atom_angstrom": {"within 5 Å": 0.42, "beyond": 0.14}, "included_correction_for_periodic_images_eV": 0.0, "near_atoms_angstrom": {"O245": [0.0, 0.0, 0.0], "Si69": [0.05, -1.48, 0.66], "Si59": [0.05, 1.08, -1.21], "Si66": [0.06, 2.84, 0.27], "Si73": [-1.93, -1.33, 1.92], "Si78": [2.03, -1.34, 1.89], "Si47": [-1.87, 0.81, -2.49], "Si61": [0.08, -3.09, -1.02], "Si50": [2.01, 0.82, -2.45], "Si74": [-1.83, 2.63, 1.66], "Si75": [1.94, 2.61, 1.67], "Si83": [-1.83, 0.73, 3.09], "Si86": [1.97, 0.68, 3.08], "Si56": [-3.73, 0.7, -1.03], "Si64": [-3.75, -1.21, 0.4], "Si62": [3.87, 0.74, -0.98], "Si70": [3.89, -1.21, 0.41]}}, "change of HSE06's formation energy in a cell of twice the area, eV": -0.03, "higher_forms_without_the_electronic_search": {"r²SCAN": [{"eV_higher": 0.12, "net_spin_moment_mu_B": 0, "new_bonds_angstrom": {"Si51–O245": 1.62, "Si61–O245": 1.62}, "broken_bonds_angstrom": {"Si51–Si61": 3.16}}, {"eV_higher": 0.15, "net_spin_moment_mu_B": 0, "new_bonds_angstrom": {"Si69–O245": 1.62, "Si78–O245": 1.62}, "broken_bonds_angstrom": {"Si69–Si78": 3.16}}]}}], "charges_tried_and_not_held": {"HSE06": {"+1": "a hole lay in the stack's own filled states, wholly or in part"}, "r²SCAN": {"+1": "a hole lay in the stack's own filled states, wholly or in part"}}, "agreement_of_the_functionals": {"formation_energies_of_one_sign": "1 of 1"}, "run_times": ["r²SCAN relaxation in our DFT code, 10 runs (244 to 245 atoms): 43 to 287 s each on 16 vCPUs (AMD EPYC, Intel Xeon).", "search of the defect's forms with the learned potential PET-MAD, 2 runs (245 atoms): 479 to 534 s each on 16 vCPUs (AMD EPYC).", "r²SCAN single point with a search for lower states in our DFT code, 2 runs (244 to 245 atoms): 87 to 95 s each on 16 vCPUs (AMD EPYC).", "r²SCAN rough single points on the proposed forms in our DFT code, 8 runs (245 atoms): 21 to 235 s each on 16 vCPUs (AMD EPYC, Intel Xeon, Intel Xeon Platinum 8488C).", "relaxations with a learned potential, and not DFT, 2 runs (245 atoms): 6 to 7 s each on one shared H100.", "HSE06 relaxation in our DFT code, 3 runs (244 to 245 atoms): 251 to 617 s each on 16 vCPUs (AMD EPYC, AMD EPYC 9755).", "HSE06 single point with a search for lower states in our DFT code, 2 runs (244 to 245 atoms): 364 to 472 s each on 32 vCPUs (AMD EPYC).", "HISS single point with a search for lower states in our DFT code, 2 runs (244 to 245 atoms): 365 to 454 s each on 32 vCPUs (AMD EPYC).", "TASK single point with a search for lower states in our DFT code, 2 runs (244 to 245 atoms): 93 to 99 s each on 16 vCPUs (AMD EPYC).", "HSE06 relaxation in our DFT code (488 atoms): 35 s on one H200.", "HSE06 relaxation in our DFT code (489 atoms): 716 s on 32 vCPUs (AMD EPYC)."]}